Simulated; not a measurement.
{"formula": "Cs3VO(CO3)(O2)2", "space_group": "Cm", "property": "Raman spectrum", "method": {"name": "harmonic modes at Γ, from force constants, Born charges and Raman tensors by perturbation theory in r²SCAN, with Placzek's formula for a powder's areas at 532 nm and 300 K, off resonance", "program": "The DFT code, with our own scripts for the modes, their symmetries and their areas", "known_error": "In our tests on 40 insulators, half of 110 measured Raman lines were met within 1.4%, and nine in ten within 7%; the line of largest area was the one that is measured strongest in 8 of 10 crystals (whose spectra we took from memory), and no efficiency was set against a measured one."}, "notes": ["Strongest means of largest area. Widths aren't calculated, and a narrow line may stand taller.", "Only a few kinds of bond are examined in naming a mode's motion, so it may also stretch others.", "Stability away from Γ wasn't calculated.", "The remaining notes are on the crystal's structure and ground state.", "In a chromate or an alkali metal's vanadate, the gap in r²SCAN can be too wide, as four were by 15 to 23% in our tests."], "caution": "Some of these results are doubtful; see the notes after them.", "structure": {"cell": {"a": 9.45, "b": 10.113, "c": 6.18, "beta": 123.3}, "sites": [["Cs", "2a", 0, 0, 0], ["Cs", "4b", 0.0321, 0.2808, 0.5468], ["V", "2a", 0.4038, 0, 0.9144], ["C", "2a", 0.7264, 0, 0.2418], ["O", "2a", 0.3001, 0, 0.6001], ["O", "2a", 0.634, 0, 0.3353], ["O", "2a", 0.6404, 0, 0.9857], ["O", "2a", 0.8855, 0, 0.3765], ["O", "4b", 0.2978, 0.127, -0.003], ["O", "4b", 0.4258, 0.1896, 0.9728]], "relaxed_in": "r²SCAN", "starting_structure": "a measured one from the Crystallography Open Database"}, "values": {"lines_allowed_by_symmetry": 36, "strongest_line_cm-1": 488, "strongest_line_percent_of_area": 14, "strongest_line_efficiency_1e-9_per_cm_per_sr": 49, "total_efficiency_1e-9_per_cm_per_sr": 340, "lines": [{"frequency_cm-1": 47, "symmetry": "A″", "area_percent_of_strongest": null, "kinetic_energy_and_motion": "Cs 85%"}, {"frequency_cm-1": 48, "symmetry": "A′", "area_percent_of_strongest": null, "kinetic_energy_and_motion": "Cs 90%"}, {"frequency_cm-1": 57, "symmetry": "A″", "area_percent_of_strongest": 22, "kinetic_energy_and_motion": "Cs 95%"}, {"frequency_cm-1": 59, "symmetry": "A′", "area_percent_of_strongest": 24, "kinetic_energy_and_motion": "Cs 89%"}, {"frequency_cm-1": 66, "symmetry": "A″", "area_percent_of_strongest": 21, "kinetic_energy_and_motion": "Cs 75%, O 17%"}, {"frequency_cm-1": 71, "symmetry": "A′", "area_percent_of_strongest": 24, "kinetic_energy_and_motion": "Cs 70%, O 23%"}, {"frequency_cm-1": 73, "symmetry": "A′", "area_percent_of_strongest": 14, "kinetic_energy_and_motion": "Cs 62%, O 26%"}, {"frequency_cm-1": 94, "symmetry": "A″", "area_percent_of_strongest": 9, "kinetic_energy_and_motion": "O 57%, Cs 32%"}, {"frequency_cm-1": 102, "symmetry": "A″", "area_percent_of_strongest": 2, "kinetic_energy_and_motion": "O 66%, Cs 30%"}, {"frequency_cm-1": 109, "symmetry": "A′", "area_percent_of_strongest": 4, "kinetic_energy_and_motion": "O 45%, Cs 36%"}, {"frequency_cm-1": 125, "symmetry": "A′", "area_percent_of_strongest": 13, "kinetic_energy_and_motion": "O 75%"}, {"frequency_cm-1": 126, "symmetry": "A″", "area_percent_of_strongest": 17, "kinetic_energy_and_motion": "O 84%"}, {"frequency_cm-1": 149, "symmetry": "A″", "area_percent_of_strongest": 61, "kinetic_energy_and_motion": "O 88%; turns CO₃ groups"}, {"frequency_cm-1": 174, "symmetry": "A′", "area_percent_of_strongest": 16, "kinetic_energy_and_motion": "O 71%, V 22%"}, {"frequency_cm-1": 196, "symmetry": "A′", "area_percent_of_strongest": 25, "kinetic_energy_and_motion": "O 96%"}, {"frequency_cm-1": 216, "symmetry": "A″", "area_percent_of_strongest": 9, "kinetic_energy_and_motion": "O 99%; turns CO₃ groups"}, {"frequency_cm-1": 255, "symmetry": "A′", "area_percent_of_strongest": 12, "kinetic_energy_and_motion": "O 94%"}, {"frequency_cm-1": 287, "symmetry": "A″", "area_percent_of_strongest": 13, "kinetic_energy_and_motion": "O 93%"}, {"frequency_cm-1": 296, "symmetry": "A′", "area_percent_of_strongest": 16, "kinetic_energy_and_motion": "O 81%, V 19%"}, {"frequency_cm-1": 299, "symmetry": "A″", "area_percent_of_strongest": 8, "kinetic_energy_and_motion": "O 96%; turns O₂ groups"}, {"frequency_cm-1": 318, "symmetry": "A′", "area_percent_of_strongest": 15, "kinetic_energy_and_motion": "O 91%"}, {"frequency_cm-1": 332, "symmetry": "A″", "area_percent_of_strongest": 45, "kinetic_energy_and_motion": "O 92%"}, {"frequency_cm-1": 379, "symmetry": "A′", "area_percent_of_strongest": 16, "kinetic_energy_and_motion": "O 71%, V 27%"}, {"frequency_cm-1": 435, "symmetry": "A″", "area_percent_of_strongest": "<1", "kinetic_energy_and_motion": "O 93%; turns O₂ groups"}, {"frequency_cm-1": 488, "symmetry": "A′", "area_percent_of_strongest": 100, "kinetic_energy_and_motion": "O 89%; shifts O₂ groups"}, {"frequency_cm-1": 601, "symmetry": "A″", "area_percent_of_strongest": 17, "kinetic_energy_and_motion": "O 54%, V 46%; stretches V–O"}, {"frequency_cm-1": 639, "symmetry": "A′", "area_percent_of_strongest": 17, "kinetic_energy_and_motion": "O 65%, V 35%; stretches V–O"}, {"frequency_cm-1": 683, "symmetry": "A′", "area_percent_of_strongest": 2, "kinetic_energy_and_motion": "O 92%; bends CO₃ groups"}, {"frequency_cm-1": 730, "symmetry": "A′", "area_percent_of_strongest": 3, "kinetic_energy_and_motion": "O 92%; bends CO₃ groups"}, {"frequency_cm-1": 841, "symmetry": "A″", "area_percent_of_strongest": "<1", "kinetic_energy_and_motion": "C 79%, O 21%; bends CO₃ groups"}, {"frequency_cm-1": 927, "symmetry": "A′", "area_percent_of_strongest": 65, "kinetic_energy_and_motion": "O 77%, V 23%; stretches V–O"}, {"frequency_cm-1": 936, "symmetry": "A″", "area_percent_of_strongest": 19, "kinetic_energy_and_motion": "O 98%; stretches O–O"}, {"frequency_cm-1": 960, "symmetry": "A′", "area_percent_of_strongest": 67, "kinetic_energy_and_motion": "O 98%; stretches O–O"}, {"frequency_cm-1": 1054, "symmetry": "A′", "area_percent_of_strongest": 13, "kinetic_energy_and_motion": "O 95%; stretches C–O symmetrically"}, {"frequency_cm-1": 1345, "symmetry": "A′", "area_percent_of_strongest": 6, "kinetic_energy_and_motion": "C 68%, O 31%; stretches C–O antisymmetrically"}, {"frequency_cm-1": 1567, "symmetry": "A′", "area_percent_of_strongest": 3, "kinetic_energy_and_motion": "C 72%, O 28%; stretches C–O antisymmetrically"}], "optical_modes_by_where_symmetry_allows_them": {"Raman and infrared": "21A′ + 15A″"}, "mean_electronic_permittivity": 2.66}, "ground_state": {"method": "r²SCAN", "program": "dft", "energy_above_hull_meV_per_atom": 48, "magnetic_order": "none"}, "notes_on_the_results": {"notes": ["Its lines under 50 cm⁻¹ aren't counted among the strongest, in the shares or in the efficiencies. They lie close to the laser's own line, and their areas go nearly as the inverse square of an unsure frequency. As calculated, and in percent of the strongest line above 50 cm⁻¹, those areas are 23 at 47 and 29 at 48 cm⁻¹.", "The line at 960 cm⁻¹ is 67% as strong as the strongest, so the calculation's error could make them change places.", "In the vibration at 488 cm⁻¹, with the largest move of an atom taken as 0.1 Å, the first-order changes of length include 0.00 to +0.10 Å for V–O (1.63 to 1.94 Å long, and changing most at 1.94), +0.04 Å for V–C (2.57 Å long) and −0.09 to +0.03 Å for Cs–O (2.96 to 3.38 Å long, and changing most at 3.20).", "For the three strongest lines above 50 cm⁻¹, the sites with at least 15% of the kinetic energy are: O6 (66%) and O5 (19%) in the A′ line at 488 cm⁻¹; O5 (47%) and O6 (41%) in the A′ line at 960 cm⁻¹; O1 (65%) and V (23%) in the A′ line at 927 cm⁻¹. An element's sites are numbered in the structure's order.", "With a least direct gap of only 2.75 eV in r²SCAN, the Raman strengths are rough, and in our test a gap of 1.2 eV gave ZnO the wrong strongest line. They grow fast as a gap narrows, so any error in the gap shows in them, and a laser of 2.33 eV that is near the real gap, or above it, gives other strengths, by resonance.", "Polar modes are given at their transverse frequencies, with only the Raman area that is scattered within about 15 cm⁻¹ of those. Their longitudinal and oblique waves scatter at other frequencies, up to 1607 cm⁻¹, and are left out of the lines, the total and the shares."]}, "run_times": {"this_property": ["r²SCAN DFPT Γ-point phonons, permittivity and Born charges with their ground state (13 atoms, 75 k-points, further k-points of its own for the field's response): 40 s on 16 vCPUs (AMD EPYC).", "r²SCAN DFPT Raman tensors and χ⁽²⁾ with their ground state (13 atoms, 4×4×4 k-mesh, further k-points of its own for the field's response): 99 s on 16 vCPUs (Intel Xeon).", "Together these used 37 vCPU-minutes."]}}